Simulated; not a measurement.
{"formula": "Ba3V2O8", "space_group": "R-3m", "property": "point defect", "of": {"defect": "interstitial H"}, "method": {"name": "DD-RSH-CAM supercell at one k-point, with the atoms held where r²SCAN left them after a search in PBEsol, and corrected for its size", "program": "Our DFT code for the hybrid's energies, with VASP 6.6.1 for the search and the defect's orbitals, our DFT code for the band gap and the permittivities, and pydefect 0.10.1 for the correction", "known_error": "This sort of defect wasn't checked systematically, but donors' levels deeper than 0.1 eV were 0.4 eV from measured ones on average, and anion vacancies' 0.2 eV. Those checks against measurement, and any on this hybrid's levels in the notes, took its energies from VASP, and weren't repeated with our DFT code's, which are used here."}, "notes": ["Charges from +1 to −3 were calculated, in a supercell of 52 atoms whose images lie 9.8 Å apart. There, at one mean-value k-point, away from Γ, VASP relaxed 16 defect structures with PBEsol, and then, with r²SCAN, the best at each charge that the defect held. A relaxation stops, often at its first step in the second functional, once it is predicted to gain under 4 meV more in the first or 8 meV in the second, and that gain is counted. One that runs out of steps may have up to 50 meV left. The size correction (after Kumagai and Oba) uses a static permittivity of 10 to 24 by axis.", "The study in r²SCAN has these doubts. A charge more negative than −1 would be unusual for this defect, and isn't counted. Its last electrons may be trapped on the host's atoms beside it. Whether a charge more negative than −1 is stable isn't known, since that turns on an energy that this method can't give. The hybrid ran only on its structures, so a level beside a charge of −2 isn't settled here either.", "Only its likeliest places were calculated, so a lower one may have been missed. Only the nearest neighbours are listed, so longer bonds may be left out.", "The remaining notes are on the crystal's structure and ground state.", "In our tests on thirteen oxides of pentavalent V, the gap in r²SCAN was from 13% narrower than the measured one to 30% wider, and more often wider."], "caution": "Some of these results are doubtful; see the notes after them.", "values": {"host_band_gap_eV": 7.22, "stable_charges": null, "transition_levels": [{"charges": "+1/0", "above_valence_band_eV": 4.13, "below_conduction_band_eV": 3.09}]}, "structure": {"cell": {"a": 5.79, "c": 21.344}, "sites": [["Ba", "3a", 0, 0, 0], ["Ba", "6c", 0, 0, 0.2051], ["V", "6c", 0, 0, 0.4072], ["O", "6c", 0, 0, 0.3276], ["O", "18h", 0.161, 0.839, 0.5657]], "relaxed_in": "r²SCAN", "starting_structure": "a measured one from the Crystallography Open Database"}, "ground_state": {"method": "r²SCAN", "program": "our DFT code", "energy_above_hull_meV_per_atom": 0, "magnetic_order": "none"}, "notes_on_the_results": {"notes": ["VASP then ran DD-RSH-CAM on four of the defect's structures and on the perfect cell, with the atoms held. Those are the states that were stable in r²SCAN or might become so, and the hybrid hasn't tested any other charge. The valence-band top is the perfect cell's highest level, moved by r²SCAN's step from its k-point to the true top, and the gap of 7.2 eV is DD-RSH-CAM's by our DFT code. DD-RSH-CAM's share of exact exchange falls from 100% at short range to 27% at long range, which is the inverse of the crystal's electronic permittivity, and is half way between at 0.3 Å. Where a band edge is made of d levels whose shell isn't full, DD-RSH-CAM's gap can be far too wide: by 1 to 3 eV in the monoxides from MnO to NiO (Liu et al., 2020, J. Phys.: Condens. Matter 32, 015502). In our tests it is 0.7 eV too wide in TiO₂, whose shell is empty, and in LiCoO₂, whose cobalt has no moment, it is 6.5 eV where HSE06 gives 4.2. Our DFT code then ran each of VASP's DD-RSH-CAM supercells again, with its own PAW files, starting from VASP's spins, and sought no other spin. The hybrid's energies and forces, the potentials for its size corrections and the perfect cell's levels are all our DFT code's. VASP's runs give only the shapes and heights of the defect's orbitals, which decide whether a state counts, and the atoms' shares of the spin.", "At a charge of −1 it was run only without spin, between two states that have spin. So a lower state there may have been missed, and the level that skips it isn't settled.", "As the Fermi level rises through the gap, the defect's charge seems to go from +1 to 0, then −2. (+1/0) lies 4.13 eV above the valence-band top and 3.09 eV below the conduction-band bottom. (0/−2) isn't settled, and came out 6.08 eV above the valence-band top and 1.14 eV below the conduction-band bottom. It takes more than one electron at once (negative U), and there the charge −1 lies 0.95 eV higher.", "Counting from the valence-band top, the study from r²SCAN's energies, in HSE06's gap of 5.4 eV, has (+1/0) at 4.08 eV; (0/−1) at 4.48 eV; (−1/−2) at 4.99 eV. That puts (+1/0) 1.30 eV, (0/−1) 0.90 eV and (−1/−2) 0.39 eV below HSE06's conduction-band bottom. Not all of that study's levels are settled.", "At a charge of +1, it has 1 O at 1.10 Å. At a charge of 0, with one unpaired electron and 96% of the atoms' spin on one V, it has 1 O at 1.04 Å. At a charge of −2, with one unpaired electron and 95% of the atoms' spin on one V, it has 2 V at 1.92 to 2.71 Å and 1 Ba at 2.73 Å, and 2 O atoms have moved 0.7 Å away from it.", "At a charge of −2, DD-RSH-CAM leaves a force of 1.5 eV/Å, net of any in the perfect cell, on an atom, so that state might gain up to some tenths of an eV by relaxing."]}, "run_times": {"this_property": ["Our DFT code, r²SCAN DFPT permittivity and Born charges with their ground state (13 atoms, 4×4×4 k-mesh, 4×4×4 k-mesh for the density and further k-points of its own for the field's response): 6 s on 16 vCPUs (AMD EPYC).", "Our DFT code, RPA@r²SCAN dielectric matrix at one q-point with its ground state (13 atoms, 4 k-points, 862 empty bands, 150 eV screening cutoff): 9 s on 16 vCPUs (AMD EPYC).", "Our DFT code, DD-RSH-CAM single point (13 atoms, 25 k-points): 22 s on 16 vCPUs (AMD EPYC).", "Our DFT code, DD-RSH-CAM's screened stand-in single point with band energies (13 atoms, 25 k-points, bands at 3 k-points): 34 s on 16 vCPUs (AMD EPYC).", "Our DFT code, r²SCAN single point (13 atoms, 4×4×4 k-mesh): 16 s on 4 vCPUs (Intel Xeon Platinum 8488C).", "Our DFT code, HSE06 single point with band energies (13 atoms, 25 k-points, bands at 3 k-points): 24 s on 16 vCPUs (AMD EPYC).", "Our DFT code, r²SCAN single point with band energies (13 atoms, 108 k-points, bands at 4 k-points): 6 s on 4 vCPUs (AMD EPYC).", "Our DFT code, r²SCAN DFPT Γ-point phonons, permittivity and Born charges with their ground state (13 atoms, 4×4×4 k-mesh, 4×4×4 k-mesh for the density and further k-points of its own for the field's response): 41 s on 4 vCPUs (AMD EPYC 9R45).", "pydefect, finite-size charge corrections, 23 runs: 2 to 4 s each on 4 vCPUs, summing to 51 s.", "Our DFT code, DD-RSH-CAM single point of a supercell, 5 runs (1 k-point): from 3.2 min (53 atoms) to 21 min (53 atoms, spin-polarised) on 4 vCPUs (Intel Xeon), summing to 39 min.", "Its runs, timed or not, include those on the perfect crystal, and the semilocal search for the defect's structures."]}}